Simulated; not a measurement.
{"formula": "BiPtTe", "space_group": "P2_13", "property": "surface energy and work function", "of": {"face": "(2 1 0)", "termination": "half a plane of Pt, with BiTe at 1.12 Å beneath it as cut"}, "method": {"name": "r²SCAN+rVV10 on a slab", "program": "dft", "known_error": "In our r²SCAN tests, work functions were 0.2 eV too low on average and up to 0.7 (37 faces of 16 crystals), and five elements' mean surface energies within 21% of measurement; compounds' are untested."}, "notes": ["The surface stress is rough: in our test on one face of a metal, it went from 0.8 to 1.9 N/m with the mesh and the thickness.", "The cut leaves half of one plane on each side, and a face that ends in a whole plane can have very different values.", "The cut breaks 6.0 Bi–Pt (2.79 Å), 4.0 Pt–Te (2.74 Å) and 2.0 Bi–Te (2.99 Å) bonds per nm², besides 12.0 Bi–Te (3.69 to 3.74 Å) contacts, for the two new faces together.", "The slab is bare and stoichiometric. A learned potential (PET-OMat) chose its cut and starting positions, from which r²SCAN+rVV10 relaxed it. A reconstruction may have been missed, and no other thickness was tried.", "The values leave out spin–orbit coupling."], "caution": "Some of these results are doubtful; see the notes after them.", "structure": {"cell": {"a": 6.69}, "sites": [["Bi", "4a", 0.3688, 0.3688, 0.3688], ["Pt", "4a", 0.0043, 0.0043, 0.0043], ["Te", "4a", 0.6268, 0.6268, 0.6268]], "relaxed_in": "r²SCAN+rVV10", "starting_structure": "a calculated one from the Materials Project", "slab": {"atoms": 48, "thickness_A": 12.0, "surface_cell": {"a": 6.69, "b": 14.96, "gamma": 90.0}}}, "values": {"surface_energy_J_per_m2": 0.67, "work_function_eV": 4.45, "tensile_surface_stress_averaged_over_directions_N_per_m": 0.4, "outer_atoms_move_out_from_slab_middle_A": {"Pt": -1.2}}, "ground_state": {"method": "r²SCAN+rVV10", "program": "dft", "energy_above_hull_meV_per_atom": 0, "magnetic_order": "none"}, "notes_on_the_results": {"notes": ["Relaxing forms new Bi–Pt bonds of 2.78 Å in place of severed ones.", "It moves Pt atoms by up to 1.3 Å, so the values are of a face that has rearranged, and may no longer end as it was cut.", "Another cut of this face gives 0.72 J/m².", "The remaining notes are on the crystal's structure and ground state.", "An estimate puts this formula's other structure higher. It rests on a stored DFT result in the DFT code's r²SCAN, shifted by a fit to the scale of the DFT code's r²SCAN+rVV10. Only the shift depends on a structure that a learned potential relaxed."]}, "run_times": {"this_property": ["The learned potential PET-OMat, first guess at the structure, which DFT may not use (12 atoms): 12 s on 4 vCPUs (AMD EPYC).", "The learned potential PET-OMat, screening and relaxations of candidate slabs, 3 runs (at most 112 atoms): from 74 s (1 face) to 3.6 min (7 faces) on 16 vCPUs (AMD EPYC), summing to 6.2 min.", "r²SCAN+rVV10 relaxation in a fixed cell, 5 runs (cell with vacuum): from 62 s (24 atoms, 36 k-points, 5 steps) to 17 min (96 atoms, 12 k-points, 17 steps) on 16 vCPUs (AMD EPYC), summing to 24 min.", "r²SCAN+rVV10 single point, 9 runs: from 32 s (12 atoms, 810 k-points) to 6.6 min (96 atoms, 18 k-points, cell with vacuum) on 16 vCPUs (AMD EPYC), summing to 18 min.", "Together these used 13 vCPU-hours.", "These runs were for 5 cuts of its faces together."]}}